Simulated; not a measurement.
{"formula": "Ta2V2Mo3", "space_group": "C2/m", "property": "electric field gradients and quadrupole couplings", "method": {"name": "r²SCAN", "program": "dft", "known_error": "In our tests on 74 crystals, 83 quadrupole couplings of various elements lay typically 10% from the measured ones, and within 25% four times in five, though small ones can be far off."}, "notes": ["The gradients are for atoms at rest. Vzz is the tensor's principal value of largest size. A coupling is the size of eQVzz/h, for the isotope's tabulated quadrupole moment Q (Stone, IAEA, INDC(NDS)-0833, 2021). A site's number counts its element's sites in the structure's order.", "Spin–orbit coupling is left out, which can move the gradients at and beside Ta. In our tests it moved some heavy elements' by next to nothing, and Bi's in Bi₂Se₃ by over half."], "caution": "Some of these results are doubtful; see the notes after them.", "structure": {"cell": {"a": 9.503, "b": 4.431, "c": 5.198, "beta": 95.03}, "sites": [["Ta", "4i", 0.429, 0, 0.7194], ["V", "4i", 0.1417, 0, 0.577], ["Mo", "2a", 0, 0, 0], ["Mo", "4i", 0.2808, 0, 0.1517]], "relaxed_in": "r²SCAN", "starting_structure": "a calculated one from the Alexandria database"}, "values": {"sites": {"Ta": {"Vzz_1e21_V_per_m2": -0.98, "asymmetry": 0.05, "isotope": "181Ta", "quadrupole_coupling_size_MHz": 75.4, "highest_NQR_line_MHz": 16.2}, "V": {"Vzz_1e21_V_per_m2": -0.33, "asymmetry": 0.49, "Vzz_axis": "along b", "isotope": "51V", "quadrupole_coupling_size_MHz": 0.417, "highest_NQR_line_MHz": 0.087}, "Mo1": {"Vzz_1e21_V_per_m2": -1.84, "asymmetry": 0.11, "isotope": "95Mo", "quadrupole_coupling_size_MHz": 0.98, "highest_NQR_line_MHz": 0.293}, "Mo2": {"Vzz_1e21_V_per_m2": -0.4, "asymmetry": 0.2, "isotope": "95Mo", "quadrupole_coupling_size_MHz": 0.212, "highest_NQR_line_MHz": 0.063}}}, "ground_state": {"method": "r²SCAN", "program": "dft", "energy_above_hull_meV_per_atom": 85, "magnetic_order": "none"}, "notes_on_the_results": {"notes": ["At V, a coarser mesh of k-points changes the gradient by 8%.", "By Löwdin's projections, V's d orbitals hold 3.90 electrons, and dxy + dx²−y² − (dxz + dyz)/2 − dz² is −0.01, with z along the axis of Vzz. These counts move charge from anions to cations, so they compare only between sites with like neighbours, and to about 0.03 electron. A positive imbalance makes Vzz more positive, but uneven p orbitals, which aren't counted, often outweigh it.", "At Ta, Mo1 and Mo2, a coarser mesh of k-points may change the gradient by up to a quarter, or by 0.04 × 10²¹ V/m² where it is small."]}, "run_times": {"this_property": ["r²SCAN single point with electric field gradients, 2 runs (7 atoms): 17 s (1,764 k-points) and 28 s (3,888 k-points) on 16 vCPUs (AMD EPYC).", "r²SCAN single point (7 atoms, 864 k-points): 12 s on 16 vCPUs (AMD EPYC).", "Together these used 15 vCPU-minutes."]}}